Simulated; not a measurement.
{"formula": "Sr4N2HBr", "space_group": "R-3m", "property": "refractive index and optical absorption", "method": {"name": "r²SCAN by independent particles, moved to HSE06's gap, without excitons, local fields, phonons or spin–orbit coupling", "program": "dft", "known_error": "In our tests on 54 crystals with direct gaps over 1.2 eV, it missed the refractive index measured below the gap by 3% on average, while Abbe numbers were about a quarter too high, and absorption near the edge was often only half the measured."}, "notes": ["The onsets share the error of HSE06's gap. In our tests on 150 semiconductors to which it gave 1 to 4 eV, HSE06 missed the measured gap by 0.3 eV on average, and was up to about 1 eV too narrow in ionic ones.", "Coordinates of k are in the reciprocal axes of the conventional cell.", "The remaining notes are on the crystal's structure and ground state.", "The gap in r²SCAN is typically 20 to 30% too narrow, by our tests."], "values": {"refractive_index_at_long_wavelengths": 2.15, "electronic_permittivity": 4.6, "refractive_index_at_589_nm": 2.29, "refractive_index_at_589_nm_by_polarisation": {"across c": 2.27, "along c": 2.33}, "birefringence_at_long_wavelengths": 0.044, "birefringence_at_589_nm": 0.066, "abbe_number": 9.1, "onset_of_direct_absorption_at_1_per_μm_eV": 2.94, "onset_above_band_gap_eV": 0.05, "onset_of_direct_absorption_at_10_per_μm_eV": 3.3, "direct_absorption_at_589_nm_per_μm": 0, "efficiency_of_an_ideal_solar_cell_0.5_μm_thick_by_direct_absorption_percent": 5.3}, "structure": {"cell": {"a": 3.873, "c": 40.898}, "sites": [["Sr", "6c", 0, 0, 0.1091], ["Sr", "6c", 0, 0, 0.3768], ["N", "6c", 0, 0, 0.257], ["H", "3a", 0, 0, 0], ["Br", "3b", 0, 0, 0.5]], "relaxed_in": "r²SCAN", "starting_structure": "a calculated one, made by putting other elements into a structure from the Materials Project or the Crystallography Open Database and relaxing it with the learned potential PET-OMat"}, "ground_state": {"method": "r²SCAN", "program": "dft", "energy_above_hull_meV_per_atom": 4, "magnetic_order": "none"}, "notes_on_the_results": {"notes": ["Every transition is moved up by 0.62 eV, which makes the least direct gap 2.90 eV, as in HSE06. That is also its band gap.", "The transition across r²SCAN's least direct gap, at the zone-boundary point k = (0.5, 0, 0.5), is forbidden or nearly so: its Kane energy 2|p|²/m is under 0.01 eV. The first transition at that point whose mean Kane energy is 1 eV or more lies 0.79 eV higher.", "Up to 10 eV, the mean ε₂, smoothed by 0.1 eV, has peaks of 6.3 at 3.9 eV, 4.4 at 6.0 eV and 5.0 at 9.3 eV.", "Sunlight (AM1.5G) offers 2.5 mA/cm² above the band gap of 2.90 eV, of which a film 500 nm thick on a mirror, with no reflection at its front, absorbs 2.2. With only the radiative loss of a perfect absorber with that gap, a film's efficiency would be 5.3%."]}, "run_times": {"this_property": ["HSE06 single point with band energies (8 atoms, 64 k-points, bands at 3 k-points): 7 s on 16 vCPUs (AMD EPYC).", "r²SCAN single point with independent-particle optics (8 atoms, 98 k-points, 83 bands, k·p interpolation between the k-points): 38 s on 4 vCPUs (Intel Xeon).", "r²SCAN single point with independent-particle optics (8 atoms, 98 k-points, 1 k-point for the optics, 34 empty bands): 12 s on 4 vCPUs (Intel Xeon).", "Together these used 5.2 vCPU-minutes."]}}